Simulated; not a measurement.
{"formula": "Sb2Te3", "space_group": "R-3m", "property": "core-level shift in X-ray photoemission", "of": {"line": "Sb 3d", "reference": "antimony, in space group 166"}, "method": {"name": "r²SCAN without spin–orbit coupling, with a core electron taken out of one atom in a supercell of 80 atoms, and the valence electrons relaxed (ΔSCF). Our own script subtracts the reference crystal's result", "program": "VASP 6.6.1, with our DFT code and pydefect 0.10.1 for a charged supercell's images", "known_error": "In our tests on 31 lines of mostly covalent crystals with a gap and no oxygen or halogen, it missed the measured shifts by 0.3 eV on average, usually too high, and by about 0.9 in diamond, AlN and ZnS, while in ionic oxides most shifts were about 1 eV too high."}, "notes": ["The hole leaves the supercell charged. The screening part includes a correction of +0.04 eV for its periodic images, with the electrons' permittivity of 25.4 to 44.3 that our DFT code gives in r²SCAN.", "Counted from the valence band's top, as the known error's measurements of such crystals are too, a shift tells as much of that top as of the atom's charge. Counted from the Fermi level, as most spectra are, the line would lie higher by up to that top's real distance from the conduction band. The top is r²SCAN's, whose error differs between kinds of state, so a small shift between two crystals with unlike tops may be the functional's.", "If the valence band's top is mainly of the p states of Te, spin–orbit coupling would raise it, and the shift with it, by tenths of an eV.", "A positive shift is a higher binding energy than the reference's. The initial-state part is from the level's depth in the ground state, and the screening part is positive where the hole is screened less well than in the reference. Satellites, vibrations and surfaces are left out.", "The level's depth is from the crystal's own cell, and the screening part from two runs of the supercell with the same settings, with the hole and without. There the hole's atom is a species of its own, and the others may have softer PAW files.", "The reference was calculated at its measured structure.", "The remaining notes are on the crystal's structure and ground state.", "The ground state's two gaps alone don't show whether spin–orbit coupling has inverted the bands.", "Without spin–orbit coupling, a narrow gap in r²SCAN+rVV10 of a compound of Sb, Te, Hg or Tl can be too wide as well as too narrow.", "With spin–orbit coupling a gap in r²SCAN+rVV10 is usually too narrow, unless the bands are inverted, so it needn't be nearer the real one than the gap without."], "caution": "The crystal's structure or ground state is in some doubt; see the notes after the results.", "structure": {"cell": {"a": 4.284, "c": 30.999}, "sites": [["Sb", "6c", 0, 0, 0.3971], ["Te", "3a", 0, 0, 0], ["Te", "6c", 0, 0, 0.2148]], "relaxed_in": "r²SCAN+rVV10", "starting_structure": "a measured one from the Crystallography Open Database"}, "values": {"binding_energy_from_the_valence_band_top_eV": 528.78, "binding_energy_shift_eV": 0.58, "initial_state_part_eV": 0.33, "screening_part_eV": 0.24, "counted_from": "the valence band's top", "reference_counted_from": "the Fermi level"}, "ground_state": {"method": "r²SCAN+rVV10", "program": "our DFT code", "energy_above_hull_meV_per_atom": 0, "magnetic_order": "none"}, "notes_on_the_results": {"notes": ["The remaining notes are on the crystal's structure and ground state.", "Learned potentials relaxed some other structures of this formula and put them higher, and DFT didn't calculate them, so one may still be lower."]}, "run_times": {"this_property": ["Our DFT code, r²SCAN DFPT permittivity and Born charges with their ground state (5 atoms, 242 k-points, 2,048-point k-mesh for the density and further k-points of its own for the field's response): 53 s on 16 vCPUs (AMD EPYC).", "pydefect, image-charge correction: 2 s on 4 vCPUs (AMD EPYC).", "Its runs, timed or not, include those on its reference."]}}